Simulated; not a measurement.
{"material": "amorphous SiO₂/largely crystalline HfO₂ with an oxide layer of 50% Dy and 50% Zr, at 3.6×10¹⁴ cations/cm²", "family": "thinner and thicker dipole layers between amorphous silica and largely crystalline hafnia", "design": {"dopant": "Dy", "codopant": "Zr", "share": 50, "cations": 4}, "added_cations_1e14_per_cm2": {"Dy": 1.81, "Zr": 1.81}, "method": "Learned potentials made this structure. NEP89 quenched the two films, and PET-MAD relaxed them, and then, with every mass set to 25 u, melted the middle of the stack at 5000 K, held it at 3200 K for 4.5 ps, cooled it to 1400 K in 9 ps and then to 100 K, and relaxed it. r²SCAN in our DFT code at 500 eV (PAW, Γ point, dipole correction) then relaxed it for up to 12 steps, towards 0.12 eV/Å. Atoms tagged 0 stayed where the potentials put them, and those tagged 2 moved as one body. The undoped stacks' and crystalline oxides' values were calculated beforehand in our DFT code, with the same PAW files. A threshold shift is the vacuum step of a blank, which is the same stack with a layer of HfO₂, less this stack's. The learned potential is poor for open 4f shells, so it melted Y in place of Dy, and only the DFT relaxation tells the two apart. There Dy is trivalent, with its 4f electrons held in the core, so their levels are left out of the gap. The blank's layer has as many cations as this one. What HSE06 adds to the blank is taken from a blank with eight. No cell was tested for whether bonds still join the silica to the hafnia.", "check_against_measurements": "At this dose the method failed its check. With La, Al and Y, mean shifts from the blank were 0.165 V off, where predicting no shift gives 0.166, though the three came out in the measured order. From the stack with no layer, which wasn't the check's zero, they were 0.05 V off. The measured values were interpolated or scaled from other doses, and the other elements and quantities are unchecked at this one. Measured with Dy alone, in other stacks: about −0.25 V from a 1 nm cap, of which an unknown share reached the interface (Van Elshocht et al., Journal of Vacuum Science and Technology B 27, 209, 2009). No measured shift was compared for Zr.", "limits": "There is no silicon channel, gate metal or fixed charge, and the layer was put at the interface by hand. The potentials have no explicit long-range electrostatics. PET-MAD's energies favour large dipoles more than r²SCAN's do, so it probably exaggerates differences between layers. The slab's free faces can set its gap. The melt's height is fixed by an assumed volume for each oxide, which the added thickness mostly repeats.", "note": "This is one small glass. Its step scatters from glass to glass by 0.6 to 1.2 V, depending on the layer, so only the mean of many is a prediction. A state's shares are as our DFT code divides it among the atoms, and another division would give other shares.", "caution": "Some of these results are doubtful; see the notes after them.", "zero_of_the_shifts": "The blank only adds HfO₂ to HfO₂, which should shift nothing, yet its vacuum step lies 0.21 ± 0.05 V from that of the stack with no layer, for an unknown cause. So the zero of these shifts is unsure by about that much, and those from the blank were mostly more negative than the measured ones. This layer's mean shift is negative from the blank and positive from the stack with no layer, so the calculation doesn't show which way it moves a threshold.", "threshold_shift_of_all_cells_V": {"mean": -0.064, "standard_error": 0.065, "cells": 128, "mean_from_the_stack_with_no_layer": 0.15}, "r2SCAN": {"vacuum_step_hafnia_less_silica_eV": -1.106, "slab_gap_eV": 4.345, "highest_filled_state_shares": {"O": 0.95, "Si": 0.0, "Hf": 0.05, "Dy": 0.0, "Zr": 0.0}, "lowest_empty_state_shares": {"O": 0.38, "Si": 0.01, "Hf": 0.16, "Dy": 0.01, "Zr": 0.43}, "threshold_shift_V": -0.207, "largest_force_left_eV_per_angstrom": 0.047, "dopants": {"Dy": {"effective_coordination_number": 5.3, "oxygen_bond_angstrom": 2.258, "share_of_its_oxygens_on_Si": 0.42, "share_of_its_oxygens_on_Hf": 0.75}, "Zr": {"effective_coordination_number": 4.98, "oxygen_bond_angstrom": 2.078, "share_of_its_oxygens_on_Si": 0.22, "share_of_its_oxygens_on_Hf": 0.67}}, "Si_O_Si_bridges": 44, "oxygens_on_one_Si": 8, "O_O_bonds": 0}, "structure_from_the_learned_potentials": {"cell_angstrom": [10.5, 10.5, 28.0], "elements": "O Si O Si O O O Si Si Si Si O O O O O O O Si O O O O O O O O Si Si O O O Si Si Si Si O O O O O Si O Si Si O O Si O O O Si Si Si O O Si O O O O O O O O O O Si Si O O Si O O O O Hf O Hf O Hf O O O O O O O Hf O O O O Hf O Hf Hf Hf Hf Hf O O O O O O O O Hf Hf O O O O O O O O Hf Hf O O Hf O Hf O O Hf O Hf O Hf O O Hf O Hf O Hf Hf O Hf O O Dy Zr O O O Dy O O O Zr O", "tags": "11100011011101111000110011011101001011001111000111100000000100000100000112211211111112122112122122112222121111211122211212222222211211212212112211111111111", "positions_angstrom": [[6.426, 4.17, 12.018], [3.014, 2.087, 12.156], [6.394, 2.625, 9.836], [8.991, 2.382, 6.428], [5.299, 9.043, 7.327], [9.316, 6.219, 5.342], [1.268, 8.893, 12.208], [7.701, 0.44, 11.809], [4.609, 7.704, 7.91], [0.378, 4.58, 10.241], [5.933, 2.767, 11.4], [1.792, 9.684, 9.625], [9.418, 9.768, 7.69], [8.775, 0.34, 13.045], [7.124, 5.534, 9.933], [2.565, 7.344, 10.786], [4.038, 5.3, 9.81], [3.86, 3.095, 8.216], [1.38, 1.75, 6.787], [6.755, 5.609, 5.335], [1.906, 3.201, 12.658], [4.707, 7.814, 9.494], [10.026, 8.776, 5.341], [5.055, 3.831, 6.076], [5.279, 6.614, 11.646], [8.324, 0.967, 10.353], [8.08, 2.36, 7.782], [4.061, 6.759, 10.519], [0.439, 3.866, 12.415], [0.741, 6.743, 14.38], [10.437, 7.407, 7.54], [6.603, 1.582, 12.25], [5.292, 5.45, 6.008], [2.692, 6.386, 6.359], [2.489, 0.609, 9.41], [8.342, 5.941, 8.968], [7.709, 6.375, 12.426], [9.775, 5.421, 9.494], [0.071, 2.704, 6.701], [8.96, 0.892, 5.724], [1.743, 4.132, 9.539], [8.767, 9.743, 14.29], [10.243, 3.256, 11.064], [1.35, 8.536, 10.651], [9.948, 10.167, 6.192], [8.339, 5.241, 7.527], [8.464, 3.611, 5.509], [7.437, 1.586, 9.106], [6.914, 9.547, 11.705], [8.832, 8.268, 13.602], [2.455, 1.309, 10.861], [4.161, 2.634, 6.694], [5.199, 0.071, 7.842], [8.218, 5.172, 5.908], [0.951, 0.298, 6.189], [2.693, 2.35, 6.022], [10.4, 7.28, 5.909], [2.547, 5.174, 7.452], [3.906, 0.121, 8.821], [10.386, 8.237, 9.978], [8.208, 7.57, 8.809], [5.4, 6.366, 7.375], [3.919, 6.022, 5.325], [6.625, 0.3, 8.55], [1.715, 1.569, 8.351], [4.336, 2.823, 11.603], [4.995, 1.237, 6.716], [9.597, 8.398, 8.54], [3.162, 4.442, 8.78], [3.12, 7.67, 7.253], [1.366, 6.71, 5.508], [6.66, 5.646, 11.472], [3.121, 6.091, 13.359], [1.882, 9.737, 22.671], [1.883, 6.239, 22.675], [3.34, 1.161, 13.426], [4.318, 4.524, 18.571], [1.88, 2.737, 22.671], [6.405, 9.695, 17.011], [0.262, 6.265, 19.066], [1.614, 2.627, 16.988], [0.544, 4.602, 17.023], [5.339, 0.89, 16.248], [5.532, 6.309, 18.951], [10.322, 4.31, 13.819], [4.287, 4.49, 20.662], [8.054, 6.049, 15.259], [9.536, 4.495, 20.66], [3.032, 7.988, 22.247], [8.343, 5.995, 18.356], [10.267, 9.788, 18.77], [9.54, 7.987, 20.662], [5.206, 8.039, 16.725], [3.029, 0.988, 22.244], [6.807, 0.99, 20.858], [9.281, 6.333, 13.863], [0.446, 9.737, 21.142], [5.697, 6.239, 21.146], [4.203, 7.961, 18.539], [9.345, 7.826, 18.546], [9.533, 0.994, 20.659], [1.562, 4.49, 20.857], [9.573, 9.741, 22.61], [9.571, 2.742, 22.611], [7.789, 8.362, 17.5], [9.574, 6.239, 22.617], [7.226, 9.644, 14.948], [0.053, 7.834, 16.968], [1.591, 6.545, 17.432], [9.65, 4.492, 18.494], [6.811, 4.49, 20.855], [2.833, 5.944, 16.049], [0.164, 2.743, 19.046], [7.547, 0.697, 17.813], [4.283, 0.989, 20.661], [7.134, 6.239, 22.674], [4.324, 9.74, 22.619], [2.344, 3.237, 15.321], [6.395, 2.443, 17.361], [8.278, 0.99, 22.243], [3.044, 6.14, 18.743], [4.324, 6.237, 22.615], [8.283, 7.988, 22.245], [1.566, 7.988, 20.855], [3.029, 4.487, 22.245], [7.13, 2.741, 22.672], [6.814, 7.988, 20.857], [5.693, 2.74, 21.145], [7.132, 9.738, 22.672], [0.904, 9.789, 16.689], [9.94, 9.959, 15.326], [5.694, 9.738, 21.146], [0.069, 1.222, 17.007], [5.454, 9.548, 18.877], [0.444, 2.74, 21.142], [5.563, 2.797, 19.036], [8.281, 4.49, 22.245], [1.558, 0.988, 20.855], [1.986, 5.03, 14.557], [0.446, 6.24, 21.145], [2.473, 0.724, 16.556], [9.359, 1.185, 18.542], [4.289, 7.995, 20.664], [4.32, 2.739, 22.614], [6.386, 8.265, 13.219], [2.386, 7.935, 13.586], [2.404, 8.496, 17.784], [0.702, 5.35, 11.667], [2.13, 9.209, 15.136], [6.738, 6.314, 16.948], [4.293, 8.944, 13.817], [2.928, 3.233, 18.249], [5.641, 4.287, 16.929], [3.703, 0.113, 15.03], [8.295, 3.091, 17.851]]}, "structure_after_r2SCAN": {"cell_angstrom": [10.5, 10.5, 28.0], "elements": "O Si O Si O O O Si Si Si Si O O O O O O O Si O O O O O O O O Si Si O O O Si Si Si Si O O O O O Si O Si Si O O Si O O O Si Si Si O O Si O O O O O O O O O O Si Si O O Si O O O O Hf O Hf O Hf O O O O O O O Hf O O O O Hf O Hf Hf Hf Hf Hf O O O O O O O O Hf Hf O O O O O O O O Hf Hf O O Hf O Hf O O Hf O Hf O Hf O O Hf O Hf O Hf Hf O Hf O O Dy Zr O O O Dy O O O Zr O", "tags": "11100011011101111000110011011101001011001111000111100000000100000100000112211211111112122112122122112222121111211122211212222222211211212212112211111111111", "positions_angstrom": [[6.368, 4.222, 12.001], [3.027, 2.086, 12.115], [6.392, 2.651, 9.804], [8.991, 2.382, 6.428], [5.299, 9.043, 7.327], [9.316, 6.219, 5.342], [1.494, 8.851, 12.15], [7.728, 0.514, 11.781], [4.609, 7.704, 7.91], [0.375, 4.571, 10.243], [5.923, 2.811, 11.36], [1.771, 9.665, 9.561], [9.418, 9.768, 7.69], [8.838, 0.436, 12.981], [7.12, 5.531, 9.922], [2.467, 7.229, 10.5], [4.078, 5.266, 9.8], [3.86, 3.095, 8.216], [1.38, 1.75, 6.787], [6.755, 5.609, 5.335], [1.892, 3.162, 12.647], [4.697, 7.802, 9.492], [10.026, 8.776, 5.341], [5.055, 3.831, 6.076], [5.265, 6.661, 11.61], [8.342, 1.013, 10.322], [8.08, 2.36, 7.782], [4.016, 6.735, 10.496], [0.415, 3.814, 12.411], [0.722, 6.839, 14.188], [10.437, 7.407, 7.54], [6.634, 1.659, 12.226], [5.292, 5.45, 6.008], [2.692, 6.386, 6.359], [2.477, 0.586, 9.399], [8.342, 5.941, 8.968], [7.685, 6.426, 12.39], [9.772, 5.424, 9.507], [0.071, 2.704, 6.701], [8.96, 0.892, 5.724], [1.742, 4.136, 9.542], [8.859, 9.847, 14.231], [10.226, 3.236, 11.048], [1.38, 8.495, 10.592], [9.948, 10.167, 6.192], [8.339, 5.241, 7.527], [8.464, 3.611, 5.509], [7.428, 1.597, 9.092], [6.934, 9.627, 11.696], [8.895, 8.366, 13.538], [2.44, 1.257, 10.867], [4.161, 2.634, 6.694], [5.199, 0.071, 7.842], [8.218, 5.172, 5.908], [0.951, 0.298, 6.189], [2.693, 2.35, 6.022], [10.4, 7.28, 5.909], [2.547, 5.174, 7.452], [3.906, 0.121, 8.821], [10.366, 8.253, 9.991], [8.208, 7.57, 8.809], [5.4, 6.366, 7.375], [3.919, 6.022, 5.325], [6.625, 0.3, 8.55], [1.715, 1.569, 8.351], [4.318, 2.832, 11.509], [4.995, 1.237, 6.716], [9.597, 8.398, 8.54], [3.162, 4.442, 8.78], [3.12, 7.67, 7.253], [1.366, 6.71, 5.508], [6.622, 5.694, 11.445], [3.097, 6.147, 13.067], [2.119, 9.978, 22.602], [2.12, 6.48, 22.606], [3.453, 1.228, 13.402], [4.587, 4.716, 18.515], [2.118, 2.978, 22.603], [6.613, 9.923, 16.979], [0.523, 6.514, 18.978], [1.859, 2.854, 16.938], [0.799, 4.853, 16.927], [5.538, 1.087, 16.198], [5.754, 6.538, 18.916], [10.34, 4.305, 13.818], [4.524, 4.731, 20.593], [8.198, 6.175, 15.221], [9.774, 4.736, 20.592], [3.27, 8.229, 22.178], [8.589, 6.229, 18.302], [10.472, 10.042, 18.677], [9.778, 8.228, 20.593], [5.402, 8.262, 16.683], [3.267, 1.229, 22.175], [7.045, 1.231, 20.789], [9.324, 6.411, 13.74], [0.684, 9.978, 21.073], [5.935, 6.48, 21.077], [4.401, 8.193, 18.478], [9.576, 8.061, 18.485], [9.771, 1.235, 20.59], [1.799, 4.731, 20.788], [9.811, 9.982, 22.541], [9.809, 2.983, 22.542], [8.002, 8.591, 17.467], [9.812, 6.48, 22.548], [7.325, 9.751, 14.893], [0.241, 8.082, 16.878], [1.791, 6.812, 17.255], [9.907, 4.74, 18.418], [7.049, 4.732, 20.787], [2.796, 6.54, 15.579], [0.423, 2.99, 18.959], [7.772, 0.935, 17.731], [4.521, 1.23, 20.592], [7.372, 6.48, 22.606], [4.562, 9.981, 22.55], [2.621, 3.555, 15.308], [6.639, 2.67, 17.266], [8.516, 1.231, 22.174], [3.322, 6.319, 18.416], [4.562, 6.478, 22.546], [8.521, 8.229, 22.177], [1.804, 8.23, 20.787], [3.267, 4.728, 22.177], [7.368, 2.982, 22.604], [7.052, 8.229, 20.788], [5.931, 2.981, 21.076], [7.37, 9.979, 22.603], [1.035, 10.051, 16.609], [10.019, 10.14, 15.267], [5.932, 9.979, 21.078], [0.247, 1.491, 16.9], [5.668, 9.776, 18.82], [0.682, 2.981, 21.074], [5.844, 3.009, 18.96], [8.519, 4.731, 22.176], [1.796, 1.23, 20.786], [2.002, 5.165, 14.357], [0.684, 6.481, 21.077], [2.661, 0.955, 16.493], [9.574, 1.454, 18.467], [4.526, 8.236, 20.596], [4.558, 2.98, 22.545], [6.477, 8.327, 13.213], [2.528, 8.002, 13.672], [2.603, 8.736, 17.722], [0.686, 5.312, 11.686], [2.222, 9.457, 15.069], [6.955, 6.559, 16.932], [4.418, 8.994, 13.856], [3.178, 3.437, 18.198], [5.862, 4.522, 16.877], [3.882, 0.229, 15.013], [8.535, 3.332, 17.796]]}, "notes_on_the_results": {"known_limit": "Where our DFT code holds a lanthanide's 4f shell in the core, it uses pslibrary's PAW files with an added f projector. That projector was set by agreement with VASP, so a repeat in VASP isn't wholly independent. "}, "run_times": ["melt and quench of 2 cells with the learned potential PET-MAD, 64 runs (155 atoms): 1,913 to 5,503 s each on 4 vCPUs (AMD EPYC, Intel Xeon).", "r²SCAN relaxation in our DFT code, 128 runs (155 atoms): 96 to 713 s each on 16 vCPUs (AMD EPYC, Intel Xeon).", "HSE06 single point in our DFT code, 4 runs (155 atoms): 552 to 812 s each on 16 vCPUs (AMD EPYC)."]}